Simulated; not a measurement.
{"formula": "Zn5Se4S", "space_group": "R3m", "property": "surface energy and band edges", "of": {"face": "(1 1 -2 6)", "terminations": ["Zn, with S at 0.17 Å, Zn at 0.72 Å, Se at 0.92 Å and Zn at 1.50 Å beneath it as cut", "Se, with Zn at 0.20 Å, Se at 0.78 Å, Zn at 0.98 Å and Se at 1.56 Å beneath it as cut"]}, "method": {"name": "r²SCAN on a slab", "program": "dft"}, "notes": ["The cut isn't flat, but goes round some atoms.", "The cut breaks 8.7 Zn–Se (2.44 to 2.46 Å) and 1.7 Zn–S (2.39 Å) bonds per nm², for the two new faces together.", "The slab's two sides differ, so its energy and stress are their means, and any pair of numbers is in the order of the terminations.", "The slab is bare and stoichiometric. A learned potential (PET-OMat) chose its cut.", "The remaining notes are on the crystal's structure and ground state.", "The gap in r²SCAN is typically 20 to 30% too narrow, by our tests."], "caution": "Some of these results are doubtful; see the notes after them.", "structure": {"cell": {"a": 3.967, "c": 48.6}, "sites": [["Zn", "3a", 0, 0, 0], ["Zn", "3a", 0, 0, 0.1978], ["Zn", "3a", 0, 0, 0.3956], ["Zn", "3a", 0, 0, 0.5988], ["Zn", "3a", 0, 0, 0.7968], ["Se", "3a", 0, 0, 0.1474], ["Se", "3a", 0, 0, 0.5484], ["Se", "3a", 0, 0, 0.7464], ["Se", "3a", 0, 0, 0.9495], ["S", "3a", 0, 0, 0.3476]], "relaxed_in": "r²SCAN", "starting_structure": "a calculated one from the Materials Project", "slab": {"atoms": 90, "thickness_A": 17.3, "surface_cell": {"a": 6.87, "b": 16.84, "gamma": 82.2}}}, "values": {"mean_surface_energy_J_per_m2": null, "ionisation_energy_eV": null, "electron_affinity_eV": null}, "ground_state": {"method": "r²SCAN", "program": "dft", "energy_above_hull_meV_per_atom": 8, "magnetic_order": "none"}, "notes_on_the_results": {"notes": ["As cut, the slab has an electric field inside, from a polar cut or from charge that passes between its sides, and it wasn't relaxed. Another termination of this face needn't have one. Such a field tilts a slab's levels, and makes its energy depend on its thickness. So its figures are unreliable, and none is given as a value."], "on_the_method": {"known_error": "None applies, since it gives no value."}}, "run_times": {"this_property": ["The learned potential PET-OMat, first guess at the structure, which DFT may not use (10 atoms): 9 s on 4 vCPUs (AMD EPYC).", "The learned potential PET-OMat, screening and relaxations of candidate slabs, 4 runs (at most 128 atoms): from 47 s (1 face) to 4.0 min (14 faces) on 16 vCPUs, summing to 7.3 min.", "r²SCAN relaxation in a fixed cell, 4 runs (cell with vacuum): from 59 s (60 atoms, 3 k-points, 4 steps) to 2.1 min (90 atoms, 5 k-points, 4 steps) on 16 vCPUs (Intel Xeon), summing to 5.9 min.", "r²SCAN single point, 16 runs: from 38 s (60 atoms, 4 k-points, cell with vacuum) to 13 min (90 atoms, 32 k-points, cell with vacuum) on 16 vCPUs (Intel Xeon), summing to 74 min.", "r²SCAN single point, 5 runs: from 29 s (10 atoms, 78 k-points) to 1.7 min (60 atoms, 2 k-points, cell with vacuum) on 4 vCPUs (Intel Xeon), summing to 3.7 min.", "r²SCAN single point with band energies, 2 runs (90 atoms, 6 k-points, cell with vacuum): 6.7 min (bands at 17 k-points) and 7.7 min (bands at 15 k-points) on 16 vCPUs (Intel Xeon).", "r²SCAN single point with band energies (10 atoms, 49 k-points, bands at 1 k-point): 12 s on 4 vCPUs (Intel Xeon).", "HSE06 single point, 3 runs: from 25 s (10 atoms, 49 k-points) to 7.6 min (60 atoms, 4 k-points, cell with vacuum) on 16 vCPUs (Intel Xeon), summing to 11 min.", "Together these used 30 vCPU-hours.", "These runs were for 6 cuts of its faces together."]}}